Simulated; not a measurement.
{"formula": "LaAgOTe", "space_group": "P4/nmm", "property": "point defect", "of": {"defect": "Mg on La's site"}, "method": {"name": "r²SCAN supercell at one k-point, searched from several starting structures in PBEsol, corrected for its size, and set against HSE06's band edges", "program": "VASP 6.6.1, with our DFT code for the band edges and the permittivity, and pydefect 0.10.1 for the correction", "known_error": "Twenty-four acceptors' levels were 0.26 eV from measured ones on average, and mostly too deep; formation energies were 0.5 eV off for Schottky and Frenkel pairs, nearly all in halides, and a like calculation of neutral oxygen vacancies was 0.8 eV off."}, "notes": ["Charges from +1 to −1 were calculated, in a supercell of 48 atoms whose images lie 9.5 Å apart. There, at one mean-value k-point, away from Γ, VASP relaxed seven defect structures with PBEsol, and then, with r²SCAN, the best at each charge that the defect held. A relaxation stops, often at its first step in the second functional, once it is predicted to gain under 4 meV more in the first or 8 meV in the second, and that gain is counted. One that runs out of steps may have up to 50 meV left. The size correction (after Kumagai and Oba) uses a static permittivity of 17 to 21 by axis.", "Only the nearest neighbours are listed, so longer bonds may be left out.", "The remaining notes are on the crystal's structure and ground state.", "r²SCAN puts Cu's and Ag's filled d levels too high, so such a compound's gap is typically 0.6 to 1.1 eV too narrow, and can close.", "With spin–orbit coupling a gap in r²SCAN is usually too narrow, so it needn't be nearer the real one than the gap without."], "caution": "Some of these results are doubtful; see the notes after them.", "structure": {"origin_choice": 2, "cell": {"a": 4.236, "c": 9.983}, "sites": [["Ag", "2a", 0.75, 0.25, 0], ["La", "2c", 0.25, 0.25, 0.3838], ["O", "2b", 0.75, 0.25, 0.5], ["Te", "2c", 0.25, 0.25, 0.802]], "relaxed_in": "r²SCAN", "starting_structure": "a calculated one, made by putting other elements into a structure from the Materials Project or the Crystallography Open Database and relaxing it with the learned potential PET-OMat"}, "values": {"host_band_gap_eV": 2.4, "stable_charges": [0, -1], "transition_levels": [{"charges": "0/-1", "above_valence_band_eV": 0.03, "below_conduction_band_eV": 2.37, "kind": "shallow acceptor"}], "formation_energy_with_fermi_level_at_valence_band_top_eV": {"0": 1.8, "-1": 1.82}, "formation_energy_with_fermi_level_in_mid_gap_eV": 0.62, "growth_for_these_energies": {"favours_the_defect": "most", "chemical_potentials_from_elements_at_0_K_eV": {"Mg": -2.61, "La": -4.96}, "in_equilibrium_with": ["elemental Te", "solid Ag₂Te from our own calculations", "solid MgO from the Materials Project"]}}, "ground_state": {"method": "r²SCAN", "program": "our DFT code", "energy_above_hull_meV_per_atom": 0, "magnetic_order": "none"}, "notes_on_the_results": {"notes": ["Aligned by the mean electrostatic potential, HSE06's valence-band top lies 0.30 eV below r²SCAN's, and its conduction-band bottom 0.08 eV above r²SCAN's, whose gap is 2.01 eV with the supercell's settings. These values leave out spin–orbit coupling, which narrows the ground state's gap by 0.23 eV. Unless it is said below, a deep level stays put while those edges move, so its depth changes by that edge's shift.", "The level (0/−1) is shallow: no deeper state of its hole was found by a search that began in PBEsol, and a hydrogen-like model with a calculated band mass of 0.71 free-electron masses binds it by roughly 0.025 eV.", "At a charge of −1, it has 4 O at 2.11 Å, where La had 4 O at 2.41 Å, and lies 0.8 Å off the site.", "Much of the conduction-band bottom lies on La, whose 4f levels r²SCAN misplaces, so the defect's levels are less sure than usual.", "O₂ is taken as no richer than at 1000 K and 1 bar, and all else is at 0 K. With the Fermi level less than 0.58 eV below the conduction-band bottom its energy is below zero, so it would form until it had pushed the Fermi level back."]}, "run_times": {"this_property": ["Our DFT code, r²SCAN single point (8 atoms, 64 k-points): 4 s on 4 vCPUs (AMD EPYC).", "Our DFT code, HSE06 single point with band energies (8 atoms, 64 k-points, bands at 2 k-points): 66 s on 16 vCPUs (Intel Xeon).", "Our DFT code, r²SCAN single point with band energies (8 atoms, 147 k-points, bands at 4 k-points): 6 s on 4 vCPUs (AMD EPYC).", "Our DFT code, r²SCAN DFPT Γ-point phonons, permittivity and Born charges with their ground state (8 atoms, 100 k-points, further k-points of its own for the field's response): 32 s on 16 vCPUs (AMD EPYC).", "pydefect, finite-size charge corrections, 6 runs: 3 to 4 s each on 4 vCPUs (AMD EPYC), summing to 22 s.", "Its runs, timed or not, include those on the perfect crystal, and any on an element, but not those behind its hull of competing phases."]}}